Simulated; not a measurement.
{"series": "Zr on In in InGaZnO₄", "what_changes": "the dopant's concentration, and with it the shape of its ordered array", "about": "These values are gathered from the members' own records, and the series may have further members that aren't given here. A pair of members is compared in the methods that have both. The methods disagree on it if two put it in opposite orders, each by more than any stated margin, and it's otherwise too close to tell if one is within that margin. Signs are counted likewise. A percentage is null where the mean size is within the margin. Agreement between methods doesn't show that they're right.", "quantities": [{"quantity": "free electrons for each dopant, with holes negative", "methods_and_checks": ["Plane-wave PAW calculations in VASP 6.6.1 (our patched build) of ordered supercells with the undoped lattice, on r²SCAN's structures (with rVV10 in a layered host), with no spin–orbit coupling. Our own script unfolds their bands onto the host's."], "members": [{"member": "4% of the In sites (4.9×10²⁰ cm⁻³)", "r²SCAN": 1.0, "TASK": 1.0, "LAK": 1.0}, {"member": "6.25% of the In sites (7.7×10²⁰ cm⁻³)", "r²SCAN": 1.0, "TASK": 1.0, "LAK": 1.0}, {"member": "11.1% of the In sites (1.4×10²¹ cm⁻³)", "HSE06": 1.0, "r²SCAN": 1.0, "TASK": 1.0, "LAK": 1.0}, {"member": "25% of the In sites (3.1×10²¹ cm⁻³)", "note": "In HSE06, r²SCAN, TASK and LAK its effect on the Fermi level is uncertain.", "HSE06": 1.0, "r²SCAN": 1.0, "TASK": 1.0, "LAK": 1.0}], "agreement": {"margin": 0.15, "all methods": {"on_each_member's_sign": {"agree": 4, "disagree": 0}, "on_each_pair's_order": {"agree": 0, "disagree": 0, "too_close_to_tell": 6}}, "TASK against r²SCAN": {"on_each_member's_sign": {"agree": 4, "disagree": 0}, "on_each_pair's_order": {"agree": 0, "disagree": 0, "too_close_to_tell": 6}, "mean_difference": 0.0, "mean_absolute_difference_as_percent_of_the_mean_size": 0.0, "mean_absolute_difference_in_changes_between_members_as_percent_of_their_mean_size": null}, "LAK against r²SCAN": {"on_each_member's_sign": {"agree": 4, "disagree": 0}, "on_each_pair's_order": {"agree": 0, "disagree": 0, "too_close_to_tell": 6}, "mean_difference": 0.0, "mean_absolute_difference_as_percent_of_the_mean_size": 0.0, "mean_absolute_difference_in_changes_between_members_as_percent_of_their_mean_size": null}, "HSE06 against r²SCAN": {"on_each_member's_sign": {"agree": 2, "disagree": 0}, "on_each_pair's_order": {"agree": 0, "disagree": 0, "too_close_to_tell": 1}, "mean_difference": 0.0, "mean_absolute_difference_as_percent_of_the_mean_size": 0.0, "mean_absolute_difference_in_changes_between_members_as_percent_of_their_mean_size": null}}}, {"quantity": "the change in the gap between the host's band edges, at the undoped lattice, in eV", "methods_and_checks": ["Plane-wave PAW calculations in VASP 6.6.1 (our patched build) of ordered supercells with the undoped lattice, on r²SCAN's structures (with rVV10 in a layered host), with no spin–orbit coupling. Our own script unfolds their bands onto the host's. None of these functionals has the carriers' dynamical screening, which narrows a real doped crystal's gap, and only the hybrid has part of their exchange. The gap's narrowing by carriers missed our check: for Si in β-Ga₂O₃ and Zn in GaAs, HSE06 gave only about 12% of that inferred from measurements, and the meta-GGAs about 5%. For 11 isovalent dopants in tetrahedral hosts and In₂O₃, HSE06's change of gap, with the lattice free, always had the measured sign, and a median error of 0.02 eV, or 18% (15 to 34% in the meta-GGAs). It missed our check on the differences between one host's dopants. The array's shape matters. For 147 dopants in two shapes of cell, scaled to one concentration, r²SCAN's change of gap differed by a median of 0.012 eV (28% of it), and for one in ten by over 0.04 eV, or more than its own size. The edges are the host's own, at 0.33 of the way from Γ to Z and at Γ, and each is the mean of any states that the dopant splits, at one k-point of the cell. Its own states, a split-off one or another valley may lie further into the gap."], "members": [{"member": "4% of the In sites (4.9×10²⁰ cm⁻³)", "r²SCAN": 0.027, "TASK": 0.013, "LAK": 0.031}, {"member": "6.25% of the In sites (7.7×10²⁰ cm⁻³)", "r²SCAN": 0.039, "TASK": 0.012, "LAK": 0.044}, {"member": "11.1% of the In sites (1.4×10²¹ cm⁻³)", "HSE06": -0.059, "r²SCAN": 0.076, "TASK": 0.04, "LAK": 0.085}, {"member": "25% of the In sites (3.1×10²¹ cm⁻³)", "note": "In HSE06, r²SCAN, TASK and LAK its effect on the Fermi level is uncertain.", "HSE06": -0.068, "r²SCAN": 0.177, "TASK": 0.096, "LAK": 0.197}], "agreement": {"margin": 0.01, "all methods": {"on_each_member's_sign": {"agree": 2, "disagree": 2}, "on_each_pair's_order": {"agree": 4, "disagree": 0, "too_close_to_tell": 2}}, "TASK against r²SCAN": {"on_each_member's_sign": {"agree": 4, "disagree": 0}, "on_each_pair's_order": {"agree": 5, "disagree": 0, "too_close_to_tell": 1}, "mean_difference": -0.0395, "mean_absolute_difference_as_percent_of_the_mean_size": 49.5, "mean_absolute_difference_in_changes_between_members_as_percent_of_their_mean_size": 43.1}, "LAK against r²SCAN": {"on_each_member's_sign": {"agree": 4, "disagree": 0}, "on_each_pair's_order": {"agree": 6, "disagree": 0}, "mean_difference": 0.0095, "mean_absolute_difference_as_percent_of_the_mean_size": 11.9, "mean_absolute_difference_in_changes_between_members_as_percent_of_their_mean_size": 10.7}, "HSE06 against r²SCAN": {"on_each_member's_sign": {"agree": 0, "disagree": 2}, "on_each_pair's_order": {"agree": 0, "disagree": 0, "too_close_to_tell": 1}, "mean_difference": -0.19, "mean_absolute_difference_as_percent_of_the_mean_size": 150.2, "mean_absolute_difference_in_changes_between_members_as_percent_of_their_mean_size": 108.9}}}, {"quantity": "the change in the gap once the lattice is free, in eV", "methods_and_checks": ["Plane-wave PAW calculations in VASP 6.6.1 (our patched build) of ordered supercells with the undoped lattice, on r²SCAN's structures (with rVV10 in a layered host), with no spin–orbit coupling. Our own script unfolds their bands onto the host's. None of these functionals has the carriers' dynamical screening, which narrows a real doped crystal's gap, and only the hybrid has part of their exchange. The gap's narrowing by carriers missed our check: for Si in β-Ga₂O₃ and Zn in GaAs, HSE06 gave only about 12% of that inferred from measurements, and the meta-GGAs about 5%. For 11 isovalent dopants in tetrahedral hosts and In₂O₃, HSE06's change of gap, with the lattice free, always had the measured sign, and a median error of 0.02 eV, or 18% (15 to 34% in the meta-GGAs). It missed our check on the differences between one host's dopants. The array's shape matters. For 147 dopants in two shapes of cell, scaled to one concentration, r²SCAN's change of gap differed by a median of 0.012 eV (28% of it), and for one in ten by over 0.04 eV, or more than its own size. The edges are the host's own, at 0.33 of the way from Γ to Z and at Γ, and each is the mean of any states that the dopant splits, at one k-point of the cell. Its own states, a split-off one or another valley may lie further into the gap. To that is added the undoped host's change of gap, in r²SCAN, under the strain that would free the doped cell."], "members": [{"member": "4% of the In sites (4.9×10²⁰ cm⁻³)", "r²SCAN": 0.02, "TASK": 0.006, "LAK": 0.025}, {"member": "6.25% of the In sites (7.7×10²⁰ cm⁻³)", "r²SCAN": 0.03, "TASK": 0.003, "LAK": 0.035}, {"member": "11.1% of the In sites (1.4×10²¹ cm⁻³)", "HSE06": -0.076, "r²SCAN": 0.058, "TASK": 0.022, "LAK": 0.068}, {"member": "25% of the In sites (3.1×10²¹ cm⁻³)", "note": "In HSE06, r²SCAN, TASK and LAK its effect on the Fermi level is uncertain.", "HSE06": -0.109, "r²SCAN": 0.137, "TASK": 0.055, "LAK": 0.157}], "agreement": {"margin": 0.01, "all methods": {"on_each_member's_sign": {"agree": 0, "disagree": 2, "too_close_to_tell": 2}, "on_each_pair's_order": {"agree": 4, "disagree": 1, "too_close_to_tell": 1}}, "TASK against r²SCAN": {"on_each_member's_sign": {"agree": 2, "disagree": 0, "too_close_to_tell": 2}, "on_each_pair's_order": {"agree": 5, "disagree": 0, "too_close_to_tell": 1}, "mean_difference": -0.0398, "mean_absolute_difference_as_percent_of_the_mean_size": 64.9, "mean_absolute_difference_in_changes_between_members_as_percent_of_their_mean_size": 56.2}, "LAK against r²SCAN": {"on_each_member's_sign": {"agree": 4, "disagree": 0}, "on_each_pair's_order": {"agree": 5, "disagree": 0, "too_close_to_tell": 1}, "mean_difference": 0.01, "mean_absolute_difference_as_percent_of_the_mean_size": 16.3, "mean_absolute_difference_in_changes_between_members_as_percent_of_their_mean_size": 13.2}, "HSE06 against r²SCAN": {"on_each_member's_sign": {"agree": 0, "disagree": 2}, "on_each_pair's_order": {"agree": 0, "disagree": 1}, "mean_difference": -0.19, "mean_absolute_difference_as_percent_of_the_mean_size": 194.9, "mean_absolute_difference_in_changes_between_members_as_percent_of_their_mean_size": 141.8}}}, {"quantity": "the Fermi level's depth into the conduction band, in eV", "methods_and_checks": ["Plane-wave PAW calculations in VASP 6.6.1 (our patched build) of ordered supercells with the undoped lattice, on r²SCAN's structures (with rVV10 in a layered host), with no spin–orbit coupling. Our own script unfolds their bands onto the host's. The rise of the absorption edge, or of the Fermi level over the valence edge, missed our check: for 10 donors in oxides and GaN, HSE06's was always above the measured one, by a median of 0.24 eV, or 82%, and the meta-GGAs' by 0.23 to 0.29 eV. It had the right order in 39 of the 41 pairs of one lab's samples that differ by over 0.05 eV. Between two shapes of cell, for 120 donors and acceptors in r²SCAN, the dopant's effect on the Fermi level differed by a median of 0.006 eV (2% of its depth), and for one in ten by over 0.04 eV (9%). Its effect on the mass differed by under 4% of the mass for nine in ten."], "members": [{"member": "4% of the In sites (4.9×10²⁰ cm⁻³)", "r²SCAN": 0.775, "TASK": 0.706, "LAK": 0.75}, {"member": "6.25% of the In sites (7.7×10²⁰ cm⁻³)", "r²SCAN": 0.976, "TASK": 0.903, "LAK": 0.948}, {"member": "11.1% of the In sites (1.4×10²¹ cm⁻³)", "HSE06": 1.315, "r²SCAN": 1.278, "TASK": 1.201, "LAK": 1.249}, {"member": "25% of the In sites (3.1×10²¹ cm⁻³)", "note": "In HSE06, r²SCAN, TASK and LAK its effect on the Fermi level is uncertain.", "HSE06": 1.914, "r²SCAN": 1.778, "TASK": 1.709, "LAK": 1.742}], "agreement": {"margin": 0.03, "all methods": {"on_each_member's_sign": {"agree": 4, "disagree": 0}, "on_each_pair's_order": {"agree": 6, "disagree": 0}}, "TASK against r²SCAN": {"on_each_member's_sign": {"agree": 4, "disagree": 0}, "on_each_pair's_order": {"agree": 6, "disagree": 0}, "mean_difference": -0.072, "mean_absolute_difference_as_percent_of_the_mean_size": 6.0, "mean_absolute_difference_in_changes_between_members_as_percent_of_their_mean_size": 0.8}, "LAK against r²SCAN": {"on_each_member's_sign": {"agree": 4, "disagree": 0}, "on_each_pair's_order": {"agree": 6, "disagree": 0}, "mean_difference": -0.0295, "mean_absolute_difference_as_percent_of_the_mean_size": 2.5, "mean_absolute_difference_in_changes_between_members_as_percent_of_their_mean_size": 1.0}, "HSE06 against r²SCAN": {"on_each_member's_sign": {"agree": 2, "disagree": 0}, "on_each_pair's_order": {"agree": 1, "disagree": 0}, "mean_difference": 0.0865, "mean_absolute_difference_as_percent_of_the_mean_size": 5.7, "mean_absolute_difference_in_changes_between_members_as_percent_of_their_mean_size": 19.8}}}, {"quantity": "the electrons' optical mass, in free electron masses", "methods_and_checks": ["Plane-wave PAW calculations in VASP 6.6.1 (our patched build) of ordered supercells with the undoped lattice, on r²SCAN's structures (with rVV10 in a layered host), with no spin–orbit coupling. Our own script unfolds their bands onto the host's. The masses missed our check against measured plasma energies: for 10 pairs of host and dopant, HSE06's median error was 32%, and the meta-GGAs' 19 to 34%. In HSE06, Mo in In₂O₃ got no mass, and counts as a miss. P in Ge was within 1%, Sn in In₂O₃ about 10% too light, C in GaAs 45% too heavy, and Nb in SrTiO₃ 65% too light. Two labs' masses for Al in ZnO themselves differ by a factor of 1.8. Between two shapes of cell, for 120 donors and acceptors in r²SCAN, the dopant's effect on the Fermi level differed by a median of 0.006 eV (2% of its depth), and for one in ten by over 0.04 eV (9%). Its effect on the mass differed by under 4% of the mass for nine in ten."], "members": [{"member": "4% of the In sites (4.9×10²⁰ cm⁻³)", "r²SCAN": 0.357, "TASK": 0.37, "LAK": 0.361}, {"member": "6.25% of the In sites (7.7×10²⁰ cm⁻³)", "r²SCAN": 0.394, "TASK": 0.403, "LAK": 0.397}, {"member": "11.1% of the In sites (1.4×10²¹ cm⁻³)", "HSE06": 0.455, "r²SCAN": 0.48, "TASK": 0.489, "LAK": 0.48}, {"member": "25% of the In sites (3.1×10²¹ cm⁻³)", "note": "In HSE06, r²SCAN, TASK and LAK its effect on the Fermi level is uncertain.", "HSE06": 0.67, "r²SCAN": 0.74, "TASK": 0.767, "LAK": 0.743}], "agreement": {"margin": 0.05, "all methods": {"on_each_member's_sign": {"agree": 4, "disagree": 0}, "on_each_pair's_order": {"agree": 5, "disagree": 0, "too_close_to_tell": 1}}, "TASK against r²SCAN": {"on_each_member's_sign": {"agree": 4, "disagree": 0}, "on_each_pair's_order": {"agree": 5, "disagree": 0, "too_close_to_tell": 1}, "mean_difference": 0.0145, "mean_absolute_difference_as_percent_of_the_mean_size": 2.9, "mean_absolute_difference_in_changes_between_members_as_percent_of_their_mean_size": 4.7}, "LAK against r²SCAN": {"on_each_member's_sign": {"agree": 4, "disagree": 0}, "on_each_pair's_order": {"agree": 5, "disagree": 0, "too_close_to_tell": 1}, "mean_difference": 0.0025, "mean_absolute_difference_as_percent_of_the_mean_size": 0.5, "mean_absolute_difference_in_changes_between_members_as_percent_of_their_mean_size": 1.0}, "HSE06 against r²SCAN": {"on_each_member's_sign": {"agree": 2, "disagree": 0}, "on_each_pair's_order": {"agree": 1, "disagree": 0}, "mean_difference": -0.0475, "mean_absolute_difference_as_percent_of_the_mean_size": 7.8, "mean_absolute_difference_in_changes_between_members_as_percent_of_their_mean_size": 17.3}}}, {"quantity": "the electrons' optical mass over that of the undoped host's rigid bands with as many, less one, in %", "methods_and_checks": ["Plane-wave PAW calculations in VASP 6.6.1 (our patched build) of ordered supercells with the undoped lattice, on r²SCAN's structures (with rVV10 in a layered host), with no spin–orbit coupling. Our own script unfolds their bands onto the host's. Between two shapes of cell, for 120 donors and acceptors in r²SCAN, the dopant's effect on the Fermi level differed by a median of 0.006 eV (2% of its depth), and for one in ten by over 0.04 eV (9%). Its effect on the mass differed by under 4% of the mass for nine in ten."], "members": [{"member": "4% of the In sites (4.9×10²⁰ cm⁻³)", "r²SCAN": 1.0, "TASK": 0.0, "LAK": 1.0}, {"member": "6.25% of the In sites (7.7×10²⁰ cm⁻³)", "r²SCAN": 1.0, "TASK": 0.0, "LAK": 1.0}, {"member": "11.1% of the In sites (1.4×10²¹ cm⁻³)", "HSE06": 0.0, "r²SCAN": 3.0, "TASK": 3.0, "LAK": 4.0}, {"member": "25% of the In sites (3.1×10²¹ cm⁻³)", "note": "In HSE06, r²SCAN, TASK and LAK its effect on the Fermi level is uncertain.", "HSE06": 6.0, "r²SCAN": 13.0, "TASK": 18.0, "LAK": 16.0}], "agreement": {"margin": 8.0, "all methods": {"on_each_member's_sign": {"agree": 0, "disagree": 0, "too_close_to_tell": 4}, "on_each_pair's_order": {"agree": 2, "disagree": 0, "too_close_to_tell": 4}}, "TASK against r²SCAN": {"on_each_member's_sign": {"agree": 1, "disagree": 0, "too_close_to_tell": 3}, "on_each_pair's_order": {"agree": 3, "disagree": 0, "too_close_to_tell": 3}, "mean_difference": 0.75, "mean_absolute_difference_as_percent_of_the_mean_size": null, "mean_absolute_difference_in_changes_between_members_as_percent_of_their_mean_size": null}, "LAK against r²SCAN": {"on_each_member's_sign": {"agree": 1, "disagree": 0, "too_close_to_tell": 3}, "on_each_pair's_order": {"agree": 3, "disagree": 0, "too_close_to_tell": 3}, "mean_difference": 1.0, "mean_absolute_difference_as_percent_of_the_mean_size": null, "mean_absolute_difference_in_changes_between_members_as_percent_of_their_mean_size": null}, "HSE06 against r²SCAN": {"on_each_member's_sign": {"agree": 0, "disagree": 0, "too_close_to_tell": 2}, "on_each_pair's_order": {"agree": 0, "disagree": 0, "too_close_to_tell": 1}, "mean_difference": -5.0, "mean_absolute_difference_as_percent_of_the_mean_size": null, "mean_absolute_difference_in_changes_between_members_as_percent_of_their_mean_size": 40.0}}}, {"quantity": "the rise of the vertical absorption edge with electrons, at the undoped lattice, in eV", "methods_and_checks": ["Plane-wave PAW calculations in VASP 6.6.1 (our patched build) of ordered supercells with the undoped lattice, on r²SCAN's structures (with rVV10 in a layered host), with no spin–orbit coupling. Our own script unfolds their bands onto the host's. None of these functionals has the carriers' dynamical screening, which narrows a real doped crystal's gap, and only the hybrid has part of their exchange. The rise of the absorption edge, or of the Fermi level over the valence edge, missed our check: for 10 donors in oxides and GaN, HSE06's was always above the measured one, by a median of 0.24 eV, or 82%, and the meta-GGAs' by 0.23 to 0.29 eV. It had the right order in 39 of the 41 pairs of one lab's samples that differ by over 0.05 eV."], "members": [{"member": "4% of the In sites (4.9×10²⁰ cm⁻³)", "r²SCAN": 0.804, "TASK": 0.721, "LAK": 0.783}, {"member": "6.25% of the In sites (7.7×10²⁰ cm⁻³)", "r²SCAN": 1.017, "TASK": 0.917, "LAK": 0.995}, {"member": "11.1% of the In sites (1.4×10²¹ cm⁻³)", "HSE06": 1.265, "r²SCAN": 1.362, "TASK": 1.252, "LAK": 1.343}, {"member": "25% of the In sites (3.1×10²¹ cm⁻³)", "note": "In HSE06, r²SCAN, TASK and LAK its effect on the Fermi level is uncertain.", "HSE06": 1.847, "r²SCAN": 1.957, "TASK": 1.808, "LAK": 1.942}], "agreement": {"margin": 0.03, "all methods": {"on_each_member's_sign": {"agree": 4, "disagree": 0}, "on_each_pair's_order": {"agree": 6, "disagree": 0}}, "TASK against r²SCAN": {"on_each_member's_sign": {"agree": 4, "disagree": 0}, "on_each_pair's_order": {"agree": 6, "disagree": 0}, "mean_difference": -0.111, "mean_absolute_difference_as_percent_of_the_mean_size": 8.6, "mean_absolute_difference_in_changes_between_members_as_percent_of_their_mean_size": 5.5}, "LAK against r²SCAN": {"on_each_member's_sign": {"agree": 4, "disagree": 0}, "on_each_pair's_order": {"agree": 6, "disagree": 0}, "mean_difference": -0.0193, "mean_absolute_difference_as_percent_of_the_mean_size": 1.5, "mean_absolute_difference_in_changes_between_members_as_percent_of_their_mean_size": 0.6}, "HSE06 against r²SCAN": {"on_each_member's_sign": {"agree": 2, "disagree": 0}, "on_each_pair's_order": {"agree": 1, "disagree": 0}, "mean_difference": -0.104, "mean_absolute_difference_as_percent_of_the_mean_size": 6.2, "mean_absolute_difference_in_changes_between_members_as_percent_of_their_mean_size": 2.2}}}, {"quantity": "the lattice's mean linear strain over the dopants' density, in Å³", "methods_and_checks": ["r²SCAN in VASP 6.6.1 (our patched build): the stress of an ordered supercell, relaxed at the undoped lattice, over the host's stiffness. Against measured lattices, for 17 dopants in Si, Ge, diamond, GaAs, GaSb and two oxides, the median error in the strain over the dopants' density was 0.25 Å³, or 9%, with every sign right, which passed our check. In those oxides, Nb's in SrTiO₃ was 1% too large, and Sn's in In₂O₃ 37% too small. It has no layered host."], "members": [{"member": "4% of the In sites (4.9×10²⁰ cm⁻³)", "r²SCAN": 1.48}, {"member": "6.25% of the In sites (7.7×10²⁰ cm⁻³)", "r²SCAN": 1.41}, {"member": "11.1% of the In sites (1.4×10²¹ cm⁻³)", "r²SCAN": 1.45}, {"member": "25% of the In sites (3.1×10²¹ cm⁻³)", "note": "In HSE06, r²SCAN, TASK and LAK its effect on the Fermi level is uncertain.", "r²SCAN": 1.42}]}]}